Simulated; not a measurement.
{"step": "NH* → H* + N*", "face": "ScSi(010)", "about": "Part of a network of reactions for the thermal atomic layer deposition of ScSi on itself. The slab was cut from the crystal at rev-vdW-DF2's lattice (a = 3.975, b = 9.870, c = 3.658 Å), and is 7.6 Å thick, with its lowest 50% of atoms held and Sc and Si outermost. In rev-vdW-DF2 it had the lowest surface energy of 26 endings of 9 low-index faces that aren't polar, each in its smallest cell, at chemical potentials midway between those of the film's equilibria with its two neighbouring solids. In rev-vdW-DF2's tests of this slab with Cl, CO and an adatom, a finer k-mesh than the energies' moved an energy of adsorption by up to 0.01 eV (0.6%), a wider cell (where the site was the same) by 0.007 eV (0.3%), and more held layers by 0.02 eV (1.1%), where the percentages are of those energies' mean size. Its low work function can bring the program's warning of density in the vacuum, but 7.5 Å more vacuum moved the energies of HN(CH₃)₂, CH₃ and Br by at most 0.001 eV (0.1% of their binding).", "method": "Plane-wave PAW DFT in our DFT code. rev-vdW-DF2 made the structures and vibrations, from starts that learned potentials proposed, and r²SCAN+rVV10, optB88-vdW and RPBE are single points on those structures. optB88-vdW is close kin to rev-vdW-DF2, so their agreement shows little, and RPBE has no dispersion, so it binds large fragments too weakly. A star marks what is adsorbed. Each fragment is alone in its cell on a clean face, where a film that grows is crowded and rough. Energies are electronic, with no zero-point energy unless they say so. The slab is Sc32Si32, with its lowest 32 atoms held, in a cell of 1.16 nm² by 22.5 Å, with a dipole correction. Its k-mesh is 2×2 shifted for structures and 3×3 for energies, which are extrapolated from a Gaussian smearing of 0.2 eV. Each energy had a search for lower electronic states. rev-vdW-DF2's also tested for a magnet, and the other methods have spin only where it found one. Wavenumbers are with the slab held still, so by the reduced mass the stretch of a bond to one of its atoms is too low, by up to about half where that atom is much the lighter. Reactants and products are each at their lowest found, and apart, from runs that aren't among those timed here. Atoms count as bonded within 1.22 times the sum of their covalent radii plus 0.1 Å, and hollows of different stacking aren't told apart.", "search": "The learned potential PET-MAD began 18 scans and 40 guesses with the bonds half made, and refined the lowest, which it also tried at 24 other places. Another learned potential climbed from 32 copies of the lowest tops. DFT tried 4 of the lowest paths, and a lower one may exist. Moves between sites and conformers are taken to be faster than the step. One calculator jumped between all these structures, which is the likely cause of any warning on its trajectory's energy.", "known_errors": ["Against 15 barriers of small molecules on Ru, Rh, Ir and NiAl, derived from measurements (three are those of functionals that match molecular beams, one of them RPBE), the mean absolute error was 0.41 eV (46% of the mean size) in rev-vdW-DF2, 0.50 (55%) in r²SCAN+rVV10, 0.35 (39%) in optB88-vdW and 0.16 (18%) in RPBE. On average rev-vdW-DF2 put the 7 from the gas 0.56 eV (77%) too low, the 5 splittings on the surface 0.29 eV (31%) too low and the 3 recombinations 0.28 eV (22%) too high. In rev-vdW-DF2, 29 differences between them of over 0.2 eV (0.87 on average) were 58% off, and 86% had the right sign. So rev-vdW-DF2 missed our pass mark (0.2 eV and 25%, with differences under 50% off and 85% right in sign). RPBE met it. Trends between faces are barely tested. No measured case had a halogen, a precursor or a large ligand, or was on Mo or a silicide.", "A random 162 steps were searched again on PET-MAD alone, about three times as hard and from another seed. In rev-vdW-DF2 its top was over 0.1 eV lower (about 14% of a typical barrier) in 24, and that much higher in 11. Only 10 of the lower ones were converged saddles that lead to the products, and those were at most 0.5 eV lower.", "As a test of the program alone, VASP made r²SCAN+rVV10 single points on the same structures for 1099 steps of smaller fragments without spin. Its barriers differed from our DFT code's by a mean 0.004 eV (0.6% of their mean size), and by at most 0.03."], "outcome": "The top is a saddle that was converged on DFT's forces, with a negative curvature along its mode. DFT relaxations from its two sides gave the structures before and after it. Those could stop at 0.05 eV/Å, so either may be a shelf and no true minimum.", "top_above_the_reactants_eV": {"rev-vdW-DF2": 1.32, "r²SCAN+rVV10": 1.42, "optB88-vdW": 1.29, "RPBE": 1.36, "range": "0.13 eV, 10% of their mean size (0.13 eV without RPBE)"}, "reaction_energy_eV": {"rev-vdW-DF2": -0.03, "r²SCAN+rVV10": 0.01, "optB88-vdW": -0.11, "RPBE": 0.01, "range": "0.12 eV, of values near zero (0.12 eV without RPBE)", "signs": "too near zero to tell"}, "rates": {"about": "By transition-state theory, at kT/h over the highest in free energy of the top and the two sides, with no tunnelling, diffusion or count of equivalent paths. Where two fragments meet, a constant is per site, and is to be multiplied by both coverages. The adsorbate's atoms vibrate harmonically on a rigid slab, with imaginary modes and those under 50 cm⁻¹ raised to that, which understates the entropy of what is loosely bound.", "°C": [200, 300, 400], "forward": {"rev-vdW-DF2_zero_point_change_to_the_top_eV": -0.19, "rev-vdW-DF2_prefactor_over_the_top_at_300_°C_per_s": "1.2e+13", "log10_rate_constant_per_s": {"rev-vdW-DF2": [1.0, 3.2, 4.7], "r²SCAN+rVV10": [-0.1, 2.3, 3.9], "optB88-vdW": [1.2, 3.4, 4.9], "RPBE": [0.5, 2.7, 4.3], "range": [1.3, 1.1, 1.0], "range_without_RPBE": [1.3, 1.1, 1.0]}}, "backward": {"rev-vdW-DF2_zero_point_change_to_the_top_eV": -0.05, "rev-vdW-DF2_prefactor_over_the_top_at_300_°C_per_s": "1.3e+13", "log10_rate_constant_per_s": {"rev-vdW-DF2": [-0.7, 1.7, 3.5], "r²SCAN+rVV10": [-1.5, 1.1, 3.0], "optB88-vdW": [-1.3, 1.2, 3.1], "RPBE": [-0.8, 1.7, 3.4], "range": [0.8, 0.6, 0.5], "range_without_RPBE": [0.8, 0.6, 0.5]}}}, "in_rev-vdW-DF2": {"apart": {"NH*": "N to 2 Sc and 1 Si", "H*": "H to 2 Sc", "N*": "N to 2 Sc and 2 Si"}, "along_the_path": {"before": {"eV_against_the_top_on_the_structures_mesh": -1.29, "parting_N1–H2_Å": 1.03, "bonded": "N to 2 Sc and 1 Si"}, "top": {"eV_against_the_top_on_the_structures_mesh": 0.0, "parting_N1–H2_Å": 1.5, "bonded": "N to 2 Sc and 1 Si"}, "after": {"eV_against_the_top_on_the_structures_mesh": -1.29, "parting_N1–H2_Å": 2.98, "bonded": "N to 2 Sc and 1 Si; H to 2 Sc"}}, "at_the_top": {"bonds_to_the_slab_Å": {"N1–Si(s)": [1.78], "N1–Sc(s)": [2.22, 2.22]}, "bader_charge_e": -1.97, "bader_charges_e": {"N1": -1.7, "H2": -0.27}, "work_function_eV": {"clean": 2.93, "with_it": 3.16}, "d_band_centre_of_the_bonded_atoms_when_clean_eV": 1.38, "largest_move_of_a_slab_atom_Å": 0.45, "wavenumbers_cm-1": "1425i 269 309 580 818 835", "structure_Å": "N1 0.00 0.00 0.82; H2 -1.06 0.97 1.24; Si(s) -0.42 0.38 -0.86; Sc(s) 2.07 0.36 0.10; Sc(s) -0.19 -2.09 0.10"}}, "run_times": ["a search for a fragment's poses with the learned potential PET-MAD (66 atoms): 61 s on 16 vCPUs (AMD EPYC).", "a search for a step's saddles with the learned potential PET-MAD (66 atoms): 999 s on 16 vCPUs (Intel Xeon).", "rev-vdW-DF2 search for a saddle and its ends in our DFT code, with the learned potential PET-MAD choosing the steps, 2 runs (66 atoms): 511 to 764 s each on 16 vCPUs (AMD EPYC, Intel Xeon).", "rev-vdW-DF2 relaxation of a slab in our DFT code (64 atoms): 66 s on 16 vCPUs (Intel Xeon).", "rev-vdW-DF2 single point on a slab in our DFT code, with a search for lower electronic states, 3 runs (64 to 66 atoms): 38 to 439 s each on 16 vCPUs (AMD EPYC, Intel Xeon).", "r²SCAN+rVV10 single point on a slab in our DFT code, with a search for lower electronic states, 2 runs (64 to 66 atoms): 267 to 275 s each on 16 vCPUs (Intel Xeon).", "optB88-vdW single point on a slab in our DFT code, with a search for lower electronic states, 2 runs (64 to 66 atoms): 34 to 47 s each on 16 vCPUs (AMD EPYC).", "RPBE single point on a slab in our DFT code, with a search for lower electronic states, 2 runs (64 to 66 atoms): 41 to 60 s each on 16 vCPUs (Intel Xeon).", "searches for saddles and their ends with a learned potential, and not DFT (66 atoms): 13 s on one shared H100.", "rev-vdW-DF2 force constants of an adsorbate by finite differences in our DFT code (66 atoms): 283 s on 16 vCPUs (Intel Xeon)."]}